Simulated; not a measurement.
{"material": "Sn(100) on GaN(10−10) (wurtzite structure)", "family": "metal films on covalent crystals", "design": {"metal": "Sn(100)", "substrate": "GaN(10-10)"}, "interface": "Sn(100) on GaN(10−10) (wurtzite structure)", "metal_structure": "β-tin", "model": "A clean film on a clean face, at 0 K. It is strained to a common cell with at least six of its atoms to a layer, and never to a smaller one or a multiple of that, even where the two lattices match, so it usually meets the face at many different sites. The work of adhesion is the work to part them, or twice the metal's surface energy if that is less. The contact angle follows from it by the Young–Dupré equation.", "method": "r²SCAN+rVV10 with PAW at 450 eV, in the DFT code. The learned potential PET-MAD searched for the face's reconstruction and the film's placing, and DFT relaxed the lowest that it found, with the ceramic's lower half held and the film's outer layers rigid. There is no dipole correction. Each material's crystal and surface energy, and an insulator's band edges, were calculated once beforehand, and aren't among this design's timed runs.", "check_against_measurements": {"summary": "This method failed its check. The work of adhesion was compared with published wetting, mostly read at second hand. Nearly all is of liquid drops, whose works were divided by 0.78, the median ratio of the liquids' measured tensions to the calculated surface energies. On 27 pairs, changes were 0.65 J/m² off, where 0.45 was allowed and predicting none gives 0.61, and the values were 0.7 J/m² too high on average, perhaps because the measured faces were oxidised. Changes of metal on one crystal were 0.44 off, against 0.70, and changes of crystal 0.92, against 0.36. The angle was not scored, and the height and the barrier are unchecked. Only six of the listed crystals were compared, and no film of Sb, Bi or a compound.", "properties": {}}, "warnings": ["A barrier below about 1 eV may be no barrier at all, since r²SCAN's Fermi level stops near its own conduction edge, which lies up to 0.8 eV below HSE06's."], "caution": "Some of these results are doubtful; see the notes after them.", "work_of_adhesion_J_per_m2": 1.18, "work_to_part_J_per_m2": 1.18, "work_to_part_before_sides_relax_J_per_m2": 2.05, "work_to_part_by_PET_MAD_J_per_m2": 0.97, "given_back_as_sides_relax_J_per_m2": {"film": 0.36, "ceramic": 0.51}, "contact_angle_degrees": 11, "metal_surface_energy_J_per_m2": 0.59, "ceramic_surface_energy_mean_of_both_faces_J_per_m2": 2.07, "first_layer_above_highest_ceramic_atom_angstrom": 2.3, "first_layer_to_nearest_ceramic_atom": {"Sn–Ga": {"least_angstrom": 2.74, "mean_angstrom": 3.04, "film_atoms": 12, "film_atoms_near_the_least": 6, "near_means_within_angstrom": 0.35}, "Sn–N": {"least_angstrom": 2.22, "mean_angstrom": 2.79, "film_atoms": 12, "film_atoms_near_the_least": 7, "near_means_within_angstrom": 0.35}}, "in_the_top_angstrom_of_a_cell_of_the_bare_face": "2 N and 2 Ga", "area_angstrom2": 115.0, "film_principal_strains": [0.0393, -0.0037], "angle_as_laid_between_film_shortest_in_plane_bond_and_face_shortest_repeat_degrees": 43.8, "k_mesh": [4, 2, 1], "electron_barrier_with_HSE06_edges_eV": 0.96, "ceramic_HSE06_gap_on_its_mesh_eV": 3.25, "barrier_range_over_the_middle_atoms_eV": 0.49, "barrier_definition": "The bulk's HSE06 conduction edge, lined up on the electrostatic potential at the slab's middle atoms, less the slab's r²SCAN+rVV10 Fermi level. The range is the span of those atoms' line-ups. That span is between single sites of a thin, relaxed slab, and isn't the mean's error. In 173 test designs the innermost atoms alone moved the mean by at most about 0.25 eV.", "bulk_HSE06_and_r2SCAN_edges_seconds_on_16_CPUs": 12, "structure_relaxed_by_PET_MAD": {"cell_angstrom": [[3.176, 5.173, 0.0], [-15.881, 10.345, 0.0], [0.0, 0.0, 28.657]], "elements": ["Ga", "Ga", "Ga", "Ga", "Ga", "Ga", "Ga", "N", "N", "N", "N", "N", "N", "N", "Ga", "Ga", "Ga", "Ga", "Ga", "Ga", "Ga", "N", "N", "N", "N", "N", "N", "N", "Ga", "Ga", "Ga", "Ga", "Ga", "Ga", "Ga", "N", "N", "N", "N", "N", "N", "N", "Ga", "Ga", "Ga", "Ga", "Ga", "Ga", "Ga", "N", "N", "N", "N", "N", "N", "N", "Ga", "Ga", "Ga", "Ga", "Ga", "Ga", "Ga", "N", "N", "N", "N", "N", "N", "N", "Ga", "Ga", "Ga", "Ga", "Ga", "Ga", "Ga", "N", "N", "N", "N", "N", "N", "N", "Sn", "Sn", "Sn", "Sn", "Sn", "Sn", "Sn", "Sn", "Sn", "Sn", "Sn", "Sn", "Sn", "Sn", "Sn", "Sn", "Sn", "Sn", "Sn", "Sn", "Sn", "Sn", "Sn", "Sn", "Sn", "Sn", "Sn", "Sn", "Sn", "Sn", "Sn", "Sn", "Sn", "Sn", "Sn", "Sn", "Sn", "Sn", "Sn", "Sn", "Sn", "Sn", "Sn", "Sn", "Sn", "Sn", "Sn", "Sn"], "positions_angstrom": [[-12.706, 10.504, 5.717], [-9.53, 10.504, 5.717], [-6.354, 5.331, 5.717], [-6.354, 10.504, 5.717], [-3.177, 5.331, 5.717], [-0.001, 0.158, 5.717], [-0.001, 5.331, 5.717], [-12.707, 12.298, 5.5], [-9.53, 12.298, 5.5], [-6.354, 7.125, 5.5], [-9.53, 7.125, 5.5], [-3.178, 7.125, 5.5], [-0.002, 1.953, 5.5], [-0.002, 7.125, 5.5], [-11.118, 12.916, 6.298], [-11.118, 7.743, 6.298], [-4.766, 7.743, 6.298], [-7.942, 7.743, 6.298], [-1.59, 7.743, 6.298], [-14.295, 12.916, 6.298], [-1.59, 2.57, 6.298], [-14.294, 9.685, 6.34], [-11.118, 9.685, 6.34], [-4.765, 9.685, 6.34], [-7.942, 9.685, 6.34], [-4.765, 4.512, 6.34], [1.587, 4.512, 6.34], [-1.589, 4.512, 6.34], [-11.117, 10.354, 8.232], [-7.941, 10.354, 8.232], [-4.764, 5.181, 8.232], [-7.941, 5.181, 8.232], [-1.588, 5.181, 8.232], [-14.293, 10.354, 8.232], [1.588, 5.181, 8.232], [-11.117, 12.303, 8.232], [-7.941, 12.303, 8.232], [-4.764, 7.13, 8.232], [-7.941, 7.13, 8.232], [-1.588, 7.13, 8.232], [-14.293, 12.303, 8.232], [-1.588, 1.957, 8.232], [-12.701, 12.93, 9.124], [-9.531, 12.928, 9.127], [-6.351, 7.75, 9.134], [-9.528, 7.758, 9.104], [-3.179, 7.757, 9.1], [-0.001, 2.577, 9.12], [-3.172, 2.579, 9.111], [-12.707, 14.879, 9.119], [-12.708, 9.706, 9.119], [-6.355, 9.702, 9.132], [-9.531, 9.712, 9.125], [-6.351, 4.539, 9.132], [0.004, 4.529, 9.119], [-3.176, 4.529, 9.132], [-12.72, 10.37, 10.95], [-9.542, 10.37, 10.962], [-6.339, 5.178, 10.982], [-6.364, 10.35, 10.976], [-3.171, 5.156, 10.989], [-12.719, 15.506, 10.964], [0.026, 5.152, 10.963], [-12.676, 12.314, 11.002], [-9.525, 12.313, 11.024], [-6.34, 7.126, 11.046], [-9.526, 7.12, 10.96], [-3.189, 7.098, 10.952], [-0.025, 1.939, 10.994], [0.012, 7.1, 10.99], [-11.104, 12.977, 11.968], [-11.097, 7.794, 11.868], [-4.735, 7.782, 11.925], [-7.962, 7.766, 11.904], [-1.598, 7.725, 11.813], [1.585, 2.544, 11.909], [-1.594, 2.598, 11.916], [-14.302, 9.75, 11.88], [-11.141, 9.723, 11.842], [-4.765, 9.725, 11.859], [-7.964, 9.704, 11.869], [-4.759, 4.473, 11.869], [1.596, 4.488, 11.888], [-1.56, 4.546, 11.862], [-4.675, 10.407, 13.956], [-6.636, 12.744, 14.435], [-8.077, 15.594, 13.934], [-11.187, 16.054, 13.831], [-15.155, 18.083, 14.65], [-17.539, 20.148, 14.094], [-6.414, 8.026, 14.918], [-8.219, 10.287, 13.984], [-10.395, 13.272, 14.862], [-14.136, 15.314, 14.05], [-17.164, 15.518, 13.979], [-19.261, 17.593, 14.373], [-4.196, 7.789, 17.249], [-7.111, 9.567, 17.441], [-9.663, 11.228, 17.351], [-12.324, 13.002, 17.255], [-14.886, 14.655, 17.303], [-17.512, 16.298, 17.359], [-3.182, 10.689, 17.347], [-5.85, 12.32, 17.288], [-8.484, 14.101, 17.35], [-11.104, 15.848, 17.307], [-13.702, 17.504, 17.27], [-16.458, 19.219, 17.378], [-3.965, 11.156, 20.224], [-6.611, 12.88, 20.224], [-9.258, 14.604, 20.224], [-11.905, 16.328, 20.224], [-14.552, 18.052, 20.224], [-17.199, 19.777, 20.224], [-6.214, 9.0, 20.224], [-8.861, 10.724, 20.224], [-11.508, 12.449, 20.224], [-14.155, 14.173, 20.224], [-16.802, 15.897, 20.224], [-19.449, 17.621, 20.224], [-4.229, 7.707, 23.157], [-6.876, 9.431, 23.157], [-9.523, 11.156, 23.157], [-12.17, 12.88, 23.157], [-14.817, 14.604, 23.157], [-17.464, 16.328, 23.157], [-3.303, 10.724, 23.157], [-5.95, 12.449, 23.157], [-8.597, 14.173, 23.157], [-11.243, 15.897, 23.157], [-13.89, 17.622, 23.157], [-16.537, 19.346, 23.157]]}, "structure_relaxed_by_DFT": {"cell_angstrom": [[3.176, 5.173, 0.0], [-15.881, 10.345, 0.0], [0.0, 0.0, 28.657]], "elements": ["Ga", "Ga", "Ga", "Ga", "Ga", "Ga", "Ga", "N", "N", "N", "N", "N", "N", "N", "Ga", "Ga", "Ga", "Ga", "Ga", "Ga", "Ga", "N", "N", "N", "N", "N", "N", "N", "Ga", "Ga", "Ga", "Ga", "Ga", "Ga", "Ga", "N", "N", "N", "N", "N", "N", "N", "Ga", "Ga", "Ga", "Ga", "Ga", "Ga", "Ga", "N", "N", "N", "N", "N", "N", "N", "Ga", "Ga", "Ga", "Ga", "Ga", "Ga", "Ga", "N", "N", "N", "N", "N", "N", "N", "Ga", "Ga", "Ga", "Ga", "Ga", "Ga", "Ga", "N", "N", "N", "N", "N", "N", "N", "Sn", "Sn", "Sn", "Sn", "Sn", "Sn", "Sn", "Sn", "Sn", "Sn", "Sn", "Sn", "Sn", "Sn", "Sn", "Sn", "Sn", "Sn", "Sn", "Sn", "Sn", "Sn", "Sn", "Sn", "Sn", "Sn", "Sn", "Sn", "Sn", "Sn", "Sn", "Sn", "Sn", "Sn", "Sn", "Sn", "Sn", "Sn", "Sn", "Sn", "Sn", "Sn", "Sn", "Sn", "Sn", "Sn", "Sn", "Sn"], "positions_angstrom": [[-12.706, 10.504, 5.717], [-9.53, 10.504, 5.717], [-6.354, 5.331, 5.717], [-6.354, 10.504, 5.717], [-3.177, 5.331, 5.717], [-0.001, 0.158, 5.717], [-0.001, 5.331, 5.717], [-12.707, 12.298, 5.5], [-9.53, 12.298, 5.5], [-6.354, 7.125, 5.5], [-9.53, 7.125, 5.5], [-3.178, 7.125, 5.5], [-0.002, 1.953, 5.5], [-0.002, 7.125, 5.5], [-11.118, 12.916, 6.298], [-11.118, 7.743, 6.298], [-4.766, 7.743, 6.298], [-7.942, 7.743, 6.298], [-1.59, 7.743, 6.298], [-14.295, 12.916, 6.298], [-1.59, 2.57, 6.298], [-14.294, 9.685, 6.34], [-11.118, 9.685, 6.34], [-4.765, 9.685, 6.34], [-7.942, 9.685, 6.34], [-4.765, 4.512, 6.34], [1.587, 4.512, 6.34], [-1.589, 4.512, 6.34], [-11.117, 10.354, 8.232], [-7.941, 10.354, 8.232], [-4.764, 5.181, 8.232], [-7.941, 5.181, 8.232], [-1.588, 5.181, 8.232], [-14.293, 10.354, 8.232], [1.588, 5.181, 8.232], [-11.117, 12.303, 8.232], [-7.941, 12.303, 8.232], [-4.764, 7.13, 8.232], [-7.941, 7.13, 8.232], [-1.588, 7.13, 8.232], [-14.293, 12.303, 8.232], [-1.588, 1.957, 8.232], [-12.704, 12.929, 9.131], [-9.532, 12.924, 9.13], [-6.351, 7.745, 9.141], [-9.526, 7.758, 9.104], [-3.179, 7.756, 9.103], [-0.002, 2.577, 9.127], [-3.171, 2.579, 9.111], [-12.707, 14.878, 9.104], [-12.705, 9.704, 9.107], [-6.356, 9.697, 9.117], [-9.532, 9.713, 9.118], [-6.35, 4.539, 9.118], [0.005, 4.529, 9.103], [-3.176, 4.528, 9.114], [-12.717, 10.373, 10.95], [-9.553, 10.358, 10.977], [-6.334, 5.168, 10.984], [-6.366, 10.341, 10.974], [-3.166, 5.156, 10.983], [-12.722, 15.511, 10.959], [0.036, 5.154, 10.959], [-12.67, 12.313, 10.992], [-9.531, 12.302, 11.012], [-6.341, 7.117, 11.031], [-9.52, 7.109, 10.935], [-3.191, 7.095, 10.933], [-0.025, 1.94, 10.975], [0.025, 7.101, 10.966], [-11.108, 13.011, 11.933], [-11.092, 7.777, 11.846], [-4.736, 7.768, 11.928], [-7.962, 7.763, 11.905], [-1.589, 7.719, 11.791], [1.583, 2.522, 11.931], [-1.584, 2.616, 11.905], [-14.303, 9.768, 11.848], [-11.151, 9.705, 11.841], [-4.763, 9.712, 11.835], [-7.966, 9.704, 11.857], [-4.75, 4.467, 11.852], [1.599, 4.47, 11.862], [-1.553, 4.562, 11.838], [-4.705, 10.317, 13.971], [-6.646, 12.657, 14.336], [-8.245, 15.287, 14.035], [-11.188, 16.074, 13.868], [-15.06, 17.966, 14.528], [-17.486, 20.052, 14.114], [-6.432, 7.89, 14.843], [-8.251, 10.202, 14.027], [-10.63, 12.954, 14.701], [-14.074, 15.125, 14.065], [-17.122, 15.492, 14.01], [-19.267, 17.546, 14.305], [-4.266, 7.789, 17.112], [-7.166, 9.577, 17.31], [-9.735, 11.251, 17.199], [-12.447, 12.986, 17.07], [-14.99, 14.627, 17.161], [-17.548, 16.305, 17.147], [-3.024, 10.579, 17.273], [-5.749, 12.241, 17.124], [-8.472, 14.028, 17.123], [-11.029, 15.716, 17.078], [-13.626, 17.362, 17.114], [-16.284, 19.099, 17.287], [-4.009, 11.167, 20.068], [-6.656, 12.891, 20.068], [-9.302, 14.615, 20.068], [-11.949, 16.339, 20.068], [-14.596, 18.064, 20.068], [-17.243, 19.788, 20.068], [-6.259, 9.011, 20.068], [-8.906, 10.736, 20.068], [-11.552, 12.46, 20.068], [-14.199, 14.184, 20.068], [-16.846, 15.908, 20.068], [-19.493, 17.632, 20.068], [-4.273, 7.718, 23.002], [-6.92, 9.442, 23.002], [-9.567, 11.167, 23.002], [-12.214, 12.891, 23.002], [-14.861, 14.615, 23.002], [-17.508, 16.339, 23.002], [-3.347, 10.736, 23.002], [-5.994, 12.46, 23.002], [-8.641, 14.184, 23.002], [-11.288, 15.908, 23.002], [-13.934, 17.633, 23.002], [-16.581, 19.357, 23.002]]}, "notes_on_the_results": {"warnings": ["The first layer's atoms have moved sideways against one another by 0.8 Å in rms, so that layer has turned or rearranged under the rest of the film, and the results are for that structure. In PET-MAD this placing takes 0.97 J/m² to part, against a median of 0.97 for all 16."]}, "run_times": ["search of a film's placings with PET-MAD (132 atoms): 86 s on 16 vCPUs (AMD EPYC).", "r²SCAN+rVV10 relaxation of a slab, 5 runs (48 to 132 atoms): 32 to 713 s each on 16 vCPUs (AMD EPYC).", "r²SCAN+rVV10 levels of a slab (132 atoms): 166 s on 16 vCPUs (Intel Xeon)."]}